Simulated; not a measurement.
{"series": "Exchange of hydroxide, oxide or water for C₂H₅NO₂, to give Ge(IV) with 1 × acetohydroxamate, at a net charge of q", "what_changes": "the net charge q, by protons", "about": "These values are gathered from the members' own records, and the series may have further members that aren't given here. A pair of members is compared in the methods that have both. The methods disagree on it if two put it in opposite orders, each by more than any stated margin, and it's otherwise too close to tell if one is within that margin. Signs are counted likewise. A percentage is null where the mean size is within the margin. Agreement between methods doesn't show that they're right.", "quantities": [{"quantity": "log₁₀ K of exchange, with 12 outer waters", "methods_and_checks": ["Single points in def2-TZVPD and SMD water, with any CCSD(T) in a local approximation (DLPNO) and near its basis limit, on B3LYP-D4's structures and vibrations of the lowest forms that a learned potential proposed, at 25 °C. Any CCSD(T) has ωB97M-V's outer waters. All methods share their arrangements, which scatter by about 6 kJ/mol a solute, so small differences between members may be chance. We found too few measured constants of this sort to check it. As a rough guide, this is the check of our binding constants. Against 553 binding constants that were measured, or follow from measured constants, ωB97M-V's values with 12 outer waters were 2.5 powers of ten off on average (50% of their mean size), with a mean error of +1.8."], "members": [{"member": "q = 0", "note": "[Ge(OH)₄] + C₂H₅NO₂ ⇌ [Ge(C₂H₄NO₂)(OH)₃] + H₂O.", "ωB97M-V": 1.5, "PBE0-D3(BJ)": 0.7, "r²SCAN-D4": 1.8, "CCSD(T)": 0.7}, {"member": "q = −1", "note": "[Ge(OH)₅]⁻ + C₂H₅NO₂ ⇌ [Ge(C₂H₃NO₂)(OH)₃]⁻ + 2 H₂O.", "ωB97M-V": 5.3, "PBE0-D3(BJ)": 5.8, "r²SCAN-D4": 5.4, "CCSD(T)": 8.2}, {"member": "q = −2", "note": "[Ge(OH)₆]²⁻ + C₂H₅NO₂ ⇌ [Ge(C₂H₃NO₂)(OH)₄]²⁻ + 2 H₂O.", "ωB97M-V": 7.0, "PBE0-D3(BJ)": 7.4, "r²SCAN-D4": 6.3, "CCSD(T)": 10.3}], "agreement": {"margin": 0.5, "all methods": {"on_each_member's_sign": {"agree": 3, "disagree": 0}, "on_each_pair's_order": {"agree": 3, "disagree": 0}}, "PBE0-D3(BJ) against ωB97M-V": {"on_each_member's_sign": {"agree": 3, "disagree": 0}, "on_each_pair's_order": {"agree": 3, "disagree": 0}, "mean_difference": 0.0333, "mean_absolute_difference_as_percent_of_the_mean_size": 12.3, "mean_absolute_difference_in_changes_between_members_as_percent_of_their_mean_size": 23.6}, "r²SCAN-D4 against ωB97M-V": {"on_each_member's_sign": {"agree": 3, "disagree": 0}, "on_each_pair's_order": {"agree": 3, "disagree": 0}, "mean_difference": -0.1, "mean_absolute_difference_as_percent_of_the_mean_size": 8.0, "mean_absolute_difference_in_changes_between_members_as_percent_of_their_mean_size": 18.2}, "CCSD(T) against ωB97M-V": {"on_each_member's_sign": {"agree": 3, "disagree": 0}, "on_each_pair's_order": {"agree": 3, "disagree": 0}, "mean_difference": 1.8, "mean_absolute_difference_as_percent_of_the_mean_size": 50.7, "mean_absolute_difference_in_changes_between_members_as_percent_of_their_mean_size": 74.5}}}, {"quantity": "log₁₀ K of exchange, with no outer waters", "methods_and_checks": ["Single points in def2-TZVPD and SMD water, with any CCSD(T) in a local approximation (DLPNO) and near its basis limit, on B3LYP-D4's structures and vibrations of the lowest forms that a learned potential proposed, at 25 °C. Each species' form was chosen by ωB97M-V, allowing for outer waters, and so needn't be its lowest without them, or in another method. We found too few measured constants of this sort to check it. As a rough guide, this is the check of our binding constants. Against 553 binding constants that were measured, or follow from measured constants, ωB97M-V's values with no outer waters were 9.3 powers of ten off on average (185% of their mean size), with a mean error of +9.3."], "members": [{"member": "q = 0", "note": "[Ge(OH)₄] + C₂H₅NO₂ ⇌ [Ge(C₂H₄NO₂)(OH)₃] + H₂O.", "ωB97M-V": 2.4, "PBE0-D3(BJ)": 1.9, "r²SCAN-D4": 3.0, "LC-ωPBE-D3(BJ)": 2.0, "CCSD(T)": 1.6}, {"member": "q = −1", "note": "[Ge(OH)₅]⁻ + C₂H₅NO₂ ⇌ [Ge(C₂H₃NO₂)(OH)₃]⁻ + 2 H₂O.", "ωB97M-V": 6.4, "PBE0-D3(BJ)": 5.9, "r²SCAN-D4": 5.8, "LC-ωPBE-D3(BJ)": 5.6, "CCSD(T)": 9.2}, {"member": "q = −2", "note": "[Ge(OH)₆]²⁻ + C₂H₅NO₂ ⇌ [Ge(C₂H₃NO₂)(OH)₄]²⁻ + 2 H₂O.", "ωB97M-V": 9.5, "PBE0-D3(BJ)": 8.9, "r²SCAN-D4": 9.0, "LC-ωPBE-D3(BJ)": 8.8, "CCSD(T)": 12.8}], "agreement": {"margin": 0.5, "all methods": {"on_each_member's_sign": {"agree": 3, "disagree": 0}, "on_each_pair's_order": {"agree": 3, "disagree": 0}}, "PBE0-D3(BJ) against ωB97M-V": {"on_each_member's_sign": {"agree": 3, "disagree": 0}, "on_each_pair's_order": {"agree": 3, "disagree": 0}, "mean_difference": -0.533, "mean_absolute_difference_as_percent_of_the_mean_size": 8.7, "mean_absolute_difference_in_changes_between_members_as_percent_of_their_mean_size": 1.4}, "r²SCAN-D4 against ωB97M-V": {"on_each_member's_sign": {"agree": 3, "disagree": 0}, "on_each_pair's_order": {"agree": 3, "disagree": 0}, "mean_difference": -0.167, "mean_absolute_difference_as_percent_of_the_mean_size": 9.3, "mean_absolute_difference_in_changes_between_members_as_percent_of_their_mean_size": 16.9}, "LC-ωPBE-D3(BJ) against ωB97M-V": {"on_each_member's_sign": {"agree": 3, "disagree": 0}, "on_each_pair's_order": {"agree": 3, "disagree": 0}, "mean_difference": -0.633, "mean_absolute_difference_as_percent_of_the_mean_size": 10.4, "mean_absolute_difference_in_changes_between_members_as_percent_of_their_mean_size": 5.6}, "CCSD(T) against ωB97M-V": {"on_each_member's_sign": {"agree": 3, "disagree": 0}, "on_each_pair's_order": {"agree": 3, "disagree": 0}, "mean_difference": 1.77, "mean_absolute_difference_as_percent_of_the_mean_size": 37.7, "mean_absolute_difference_in_changes_between_members_as_percent_of_their_mean_size": 57.7}}}, {"quantity": "the product's shortest bond from the centre to that ligand, in Å", "methods_and_checks": ["B3LYP-D4 in C-PCM water, with no outer waters. Each species' form was chosen by ωB97M-V, allowing for outer waters, and so needn't be its lowest without them, or in another method."], "members": [{"member": "q = 0", "note": "In [Ge(C₂H₄NO₂)(OH)₃].", "B3LYP-D4": 1.881}, {"member": "q = −1", "note": "In [Ge(C₂H₃NO₂)(OH)₃]⁻.", "B3LYP-D4": 1.856}, {"member": "q = −2", "note": "In [Ge(C₂H₃NO₂)(OH)₄]²⁻.", "B3LYP-D4": 1.942}]}]}